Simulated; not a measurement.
{"formula": "Rb2AgAsS4", "space_group": "P-1", "property": "lattice thermal conductivity", "of": {"temperature_K": 300}, "method": {"name": "the phonons' Boltzmann equation with three-phonon, four-phonon and isotope scattering, and wave-like tunnelling between branches, on forces from r²SCAN+rVV10", "program": "The DFT code, phono3py 4.13 and FourPhonon 1.3, with our own scripts for the force constants", "known_error": "In our tests near 300 K, some in PBEsol, crystals that were too anharmonic for this method or had imaginary modes came out at 0.3 to 4 times the measured value."}, "notes": ["The crystal is taken as perfectly ordered, and any mixing of its elements on one kind of site, as in a solid solution, would usually lower the conductivity, and greatly if their masses differ widely.", "An element's sites are numbered in the order in which the structure lists them.", "Wavevectors q are in the reciprocal axes of the conventional cell.", "The remaining notes are on the crystal's structure and ground state.", "r²SCAN+rVV10 puts Cu's and Ag's filled d levels too high, so such a compound's gap is typically 0.6 to 1.1 eV too narrow, and can close."], "caution": "Some of these results are doubtful; see the notes after them.", "values": {"conductivity_W_per_m_K": null}, "structure": {"cell": {"a": 6.708, "b": 6.953, "c": 10.945, "alpha": 94.98, "beta": 108.74, "gamma": 111.09}, "sites": [["Rb", "2i", 0.0578, 0.0174, 0.306], ["Rb", "2i", 0.3472, 0.7324, 0.1023], ["Ag", "2i", 0.3017, 0.5985, 0.4159], ["As", "2i", 0.3629, 0.6442, 0.7357], ["S", "2i", 0.055, 0.5637, 0.785], ["S", "2i", 0.3295, 0.224, 0.086], ["S", "2i", 0.3311, 0.3549, 0.6188], ["S", "2i", 0.3759, 0.877, 0.614]], "relaxed_in": "r²SCAN+rVV10", "starting_structure": "a calculated one from the Open Quantum Materials Database"}, "ground_state": {"method": "r²SCAN+rVV10", "program": "dft", "energy_above_hull_meV_per_atom": 0, "magnetic_order": "none"}, "notes_on_the_results": {"notes": ["The conductivity isn't settled, since at 300 K the calculated widths of its phonons are on average 8.6% of their frequencies, and we trust this perturbation theory only up to 8%. The fitted force constants give no imaginary phonon.", "The solution itself came to 0.40 W/(m K), as a mean over directions. That and the figures below may be far off, and count as no values. In our tests, crystals that were too anharmonic mostly came out at 0.4 to 0.9 times their measured conductivities, but CuI at 4 times. The force constants were fitted to the forces in 142 randomly displaced supercells, with Born charges found by perturbation theory with r²SCAN.", "By direction, the solution came to 0.43 W/(m K) along a, 0.39 along b and 0.40 along c, and its principal values are 0.36, 0.38 and 0.44. The lowest lies 36° from the normal to a and b.", "The heat capacity is 1.40 MJ/(m³ K). In displacements as large as classical thermal motion's, the cubic forces are 23% of the harmonic ones. The strongest bonds set that figure, which says little of a loosely held atom. Over all the modes, most of which carry little heat, the phonons' widths are on average 8.6% of their frequencies. Four-phonon collisions make 26% of the scattering of those that carry the heat.", "Half of the heat is carried by phonons below 21 cm⁻¹, and nine tenths below 86, in a spectrum that reaches 432 and whose widest gap runs from 271 to 369. Half is carried by free paths of over 11 nm, in modes that hold 0.40% of the heat capacity. Half is carried by phonons that are faster than 1.5 km/s, and half by those that live longer than 6.1 ps. These medians follow whichever modes still carry the heat, so more scattering can raise them.", "By frequency, in steps of 50 cm⁻¹ from zero, the shares of the heat are 79, 12, 2, 0, 0, 0, 0 and 1%, with 4% above 400. By branch, counted from the lowest at each wavevector, the first 6 carry 24, 29, 19, 4, 2 and 1%, and the other 42 together 22%.", "These are the 8 modes with the largest shares of the heat on this mesh of 405 wavevectors, each with its number of equivalent wavevectors, its frequency, speed and lifetime, and their joint share: branch 2 at q = (0, 1/9, 0), ×2, 9 cm⁻¹, 2.1 km/s, 24 ps, 3.3%; branch 3 at q = (0, 1/9, 0), ×2, 19 cm⁻¹, 3.1 km/s, 10 ps, 3.0%; branch 2 at q = (1/9, 0, −1/9), ×2, 9 cm⁻¹, 1.6 km/s, 36 ps, 2.8%; branch 1 at q = (0, 1/9, 0), ×2, 9 cm⁻¹, 1.5 km/s, 38 ps, 2.7%; branch 1 at q = (1/9, 0, −1/9), ×2, 9 cm⁻¹, 1.7 km/s, 26 ps, 2.5%; branch 3 at q = (−1/9, 1/9, 1/9), ×2, 23 cm⁻¹, 3.0 km/s, 9.0 ps, 2.5%; branch 3 at q = (1/9, 0, 4/45), ×2, 22 cm⁻¹, 2.8 km/s, 9.7 ps, 2.4%; branch 3 at q = (1/9, −1/9, 4/45), ×2, 20 cm⁻¹, 2.9 km/s, 7.5 ps, 2.3%. The modes nearest Γ also stand for the longer waves that the mesh misses, so their shares, and those of the lowest frequencies, depend on the mesh. The four-phonon rates are sampled at random, so the lifetime and share of a mode that is scattered mostly that way can be far off.", "It would be 27% higher without four-phonon scattering, the same with one isotope of each element, and the same by relaxation times. Tunnelling between modes gives 38% of it, or 0.15 W/(m K), which is left out of the shares of the heat above. Our own correction for the longest sound waves, which phono3py's mesh samples poorly, gives 12% of the conductivity. In grains of 100 nm, whose walls scatter every phonon, it is 0.36 W/(m K), or 90% as much. That includes 0.15 W/(m K) of tunnelling, which was calculated again with the walls' scattering added to the modes' widths. Of the heat in those grains, tunnelling aside, half is carried below 23 cm⁻¹ and nine tenths below 101, and the lowest three branches carry 66%. With tunnelling, the conductivity within such a grain is 0.39 W/(m K) along a, 0.36 along b and 0.36 along c. Tunnelling isn't calculated again for the mean values without four-phonon scattering and with one isotope of each element, but is held at 0.15 W/(m K).", "By the fitted force constants, the lowest optical mode at Γ is 30 cm⁻¹, with 38% of its kinetic energy on Ag, 30% on Rb (20% on Rb1), 20% on S and 13% on As; and the lowest mode of the waves that double the cell, at q = (0, 0, 1/2), is 19 cm⁻¹, moving the atoms mostly along b, with 32% of its kinetic energy on Ag, 31% on Rb (18% on Rb1 and 13% on Rb2), 23% on S and 13% on As. Under 40 cm⁻¹ the fit can be off by tens of cm⁻¹, and can hide a weak instability. A mode can be low because its atoms are heavy, so these shares needn't show which atom is held most loosely.", "At 300 K its phonons are strongly damped. Heat then also shifts their frequencies, which is left out, and can change the value by a third or more.", "A separate calculation of its harmonic spectrum, by frozen waves, found no imaginary mode at its own wavevectors."]}, "run_times": {"this_property": ["Drawing of randomly displaced supercells: 2 s on 4 vCPUs (Intel Xeon).", "r²SCAN+rVV10 single point, 146 runs: from 6 s (48 atoms, 6 k-points) to 1.7 min (80 atoms, 12 k-points) on 16 vCPUs, summing to 46 min.", "r²SCAN DFPT permittivity and Born charges with their ground state (16 atoms, 40 k-points, further k-points of its own for the field's response): 42 s on 16 vCPUs (AMD EPYC).", "phono3py and FourPhonon, phonon Boltzmann transport with three-phonon scattering and randomly sampled four-phonon processes, after a fit of force constants to given forces (16 atoms, 405 three-phonon q-points): 11 min on 16 vCPUs (AMD EPYC).", "Together these used 15 vCPU-hours."]}}